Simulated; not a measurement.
{"formula": "CdBO2(OH)", "space_group": "P2_1/c", "property": "spin–orbit splittings at the band edges", "method": {"name": "r²SCAN with spin–orbit coupling", "program": "dft", "known_error": "In our tests on 11 semiconductors with no atom heavier than tellurium, r²SCAN's split-off energies were typically 5% under the measured ones (in Carrier and Wei, arXiv:cond-mat/0403409), while its gaps are usually too narrow, and its spin splittings have had only one test against measurement (Sakano et al., arXiv:1205.3005)."}, "notes": ["The bands, and so the gap, were made self-consistent with spin–orbit coupling, with no atom moved.", "The crystal has an inversion, which with time reversal keeps every level twofold, so no band's spins are split.", "Coordinates of k are in the reciprocal axes of the conventional cell.", "The remaining notes are on the crystal's structure and ground state.", "The gap in r²SCAN is typically 20 to 30% too narrow, by our tests."], "values": {"r²SCAN_gap_without_the_coupling_eV": 3.41, "r²SCAN_gap_with_the_coupling_eV": 3.41, "valence_top_at": "zone-boundary point k = (0.5, 0, 0)", "conduction_bottom_at": "Γ", "valence_spin_splitting_meV": 0, "valence_spin_splitting_coefficient_α_eV_Å": 0, "conduction_spin_splitting_meV": 0, "conduction_spin_splitting_coefficient_α_eV_Å": 0}, "structure": {"cell": {"a": 3.414, "b": 9.382, "c": 8.091, "beta": 110.63}, "sites": [["Cd", "4e", 0.0746, 0.0032, 0.2931], ["H", "4e", 0.2181, 0.7393, 0.6565], ["B", "4e", 0.2762, 0.2313, 0.0671], ["O", "4e", 0.0273, 0.6658, 0.5775], ["O", "4e", 0.3086, 0.1231, 0.5673], ["O", "4e", 0.4967, 0.6482, 0.2941]], "relaxed_in": "r²SCAN", "starting_structure": "a guess, made by putting other elements into another crystal's structure, and relaxing or resizing it with learned potentials"}, "ground_state": {"method": "r²SCAN", "program": "dft", "energy_above_hull_meV_per_atom": 0, "magnetic_order": "none"}, "notes_on_the_results": {"notes": ["Without the coupling, neither edge is a threefold level that lies clear of the other bands, so no split-off energy is given."]}, "run_times": {"this_property": ["r²SCAN+SOC single point with band energies (24 atoms, 48 k-points, with a search for the band edges over many further k-points): 15 s on 16 vCPUs (AMD EPYC)."]}}